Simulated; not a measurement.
{"material": "GaN with Li on 8.33% of the cation sites and Si on 16.7% of the cation sites, stress-free", "series": ["GaN with 4 Li on cation sites and 8 X on cation sites, in a cell of 48 formula units, stress-free: the element X changes", "GaN with n Li on cation sites and 2n Si on cation sites, in a cell of 48 formula units, stress-free: the number n changes"], "method": "Plane-wave PAW DFT in our DFT code, with static nuclei, in a neutral periodic cell of 48 formula units, Ga36Si8Li4N48. Structures were searched with the learned potential PET-MAD, which also proposed the steps, and relaxed on r²SCAN+rVV10's forces at the k-point (¼, ¼, ¼). Values in r²SCAN, PBEsol and LDA are each relaxed again in that functional, on its own lattice, and HSE06's are single points on the r²SCAN+rVV10 structures. Energies, gaps and charges are taken on four k-points that include Γ, after a search for lower electronic states, which also tries spin in the main method, and in the others if the gap is narrow. A gap is between the last filled and the first empty level there, a defect's included. The smooth cutoff is centred at 570 eV, or 510 eV in HSE06. The cell's size and c/a are free, and it keeps its hexagonal or cubic shape. The cations are in one fixed quasi-random arrangement. Coordinations are Hoppe's effective ones, with their weighted bond lengths. The layered structure is the wurtzite's own cell, relaxed with each column's mean buckling held at zero, so it needn't be a minimum. Rock salt and zinc blende have a quasi-random arrangement of their own. Two cells' levels are lined up by the mean electrostatic potential at their N atoms. There is no vibrational, surface or interface energy.", "known_errors": ["The checks against measurements give mean differences, for r²SCAN+rVV10 unless another method is named. Our marks were set beforehand. A value's is in brackets, and changes between compositions or stresses have to be within 50% of their size, with 80% going the right way.", "The lattice constant a, against AlScN and GaScN films: 0.8% off on 13 values (mark 1%); the changes are 31% off; 9 of 9 go the right way. This met our marks.", "The ratio c/a, against AlScN, AlBN, GaScN and ZnMgO films: 0.9% off on 20 values (mark 1.5%); the changes are 33% off; 12 of 12 go the right way. This met our marks.", "The HSE06 gap, against AlScN, AlBN, AlYN and ZnMgO films: 12% off on 13 values (mark 10%); the changes are 39% off; 7 of 8 go the right way. This missed our marks.", "The dopant's share past which rock salt is lower than wurtzite, against where it first appears in films: 33% off on 4 values (mark 25%). This missed our marks. It's 49% against 35 to 40% in AlScN, 37% against 58% in ZnMgO, and 19% against 30% in AlCrN.", "Other dopants weren't checked, nor the effects of vacancies or strain.", "VASP's r²SCAN+rVV10 differs by 1% on 7 energies (of 339 meV per formula unit on average).", "In undoped crystals, on 33 energies (of 350 meV per formula unit on average), the differences from the RPA are 3% for r²SCAN+rVV10, 5% for r²SCAN, 9% for PBEsol, 6% for LDA and 4% for HSE06.", "A doped cell's stress-free phases are searched twice, the second time harder. So a lower form may remain.", "Another quasi-random arrangement of the dopants changed 36 energies between phases by 5% on average, and 27 meV per formula unit at most."], "energy_over_the_wurtzite_phase_meV_per_formula_unit": {"layered hexagonal (held flat)": {"r²SCAN+rVV10": 478.1, "r²SCAN": 484.8, "PBEsol": 443.3, "LDA": 456.1, "HSE06": 479.1, "methods_agree_on_the_sign": "yes"}, "rock salt": {"r²SCAN+rVV10": 761.5, "r²SCAN": 808.5, "PBEsol": 697.5, "LDA": 710.0, "HSE06": 803.6, "methods_agree_on_the_sign": "yes"}, "zinc blende": {"r²SCAN+rVV10": 53.7, "r²SCAN": 53.9, "PBEsol": 49.7, "LDA": 51.0, "HSE06": 59.4, "methods_agree_on_the_sign": "yes"}}, "lowest_of_these": {"r²SCAN+rVV10": "wurtzite", "r²SCAN": "wurtzite", "PBEsol": "wurtzite", "LDA": "wurtzite", "HSE06": "wurtzite"}, "changes": {"from": "GaN, stress-free", "the layered hexagonal (held flat) phase's energy over the wurtzite phase's, in meV per formula unit": {"r²SCAN+rVV10": -12.1, "r²SCAN": -10.6, "PBEsol": -24.8, "LDA": -30.9, "HSE06": -10.6, "methods_agree_on_the_sign": "yes"}, "the rock salt phase's energy over the wurtzite phase's, in meV per formula unit": {"r²SCAN+rVV10": -129.8, "r²SCAN": -138.6, "PBEsol": -163.0, "LDA": -170.6, "HSE06": -151.5, "methods_agree_on_the_sign": "yes"}, "the zinc blende phase's energy over the wurtzite phase's, in meV per formula unit": {"r²SCAN+rVV10": 40.0, "r²SCAN": 39.9, "PBEsol": 38.1, "LDA": 40.2, "HSE06": 40.5, "methods_agree_on_the_sign": "yes"}, "the wurtzite phase's gap, in eV": {"r²SCAN+rVV10": -0.82, "r²SCAN": -0.81, "PBEsol": -0.8, "LDA": -0.82, "HSE06": -0.8, "methods_agree_on_the_sign": "yes"}, "the wurtzite phase's last filled and first empty levels, in eV": {"HSE06": [1.04, 0.24]}}, "phases": {"wurtzite": {"search": "PET-MAD relaxed 51 starts, of which 50 kept this phase, and r²SCAN+rVV10 refined 2.", "r²SCAN+rVV10": {"a_A": 3.136, "c_A": 5.105, "c_over_a": 1.628, "mean_u": 0.3761, "least_and_most_buckling_of_a_column_A": [0.51, 0.82], "volume_per_cation_site_A3": 21.74, "by_element": {"Ga": {"coordination": 3.9, "bond_A": 1.934, "bader_charge_e": 1.67}, "Si": {"coordination": 3.9, "bond_A": 1.77, "bader_charge_e": 3.15}, "Li": {"coordination": 3.8, "bond_A": 1.992, "bader_charge_e": 0.87}, "N": {"coordination": 3.7, "bond_A": 1.897, "bader_charge_e": -1.85}}}, "r²SCAN": {"a_A": 3.143, "c_A": 5.116}, "PBEsol": {"a_A": 3.142, "c_A": 5.117}, "LDA": {"a_A": 3.113, "c_A": 5.073}, "gap_eV": {"r²SCAN+rVV10": 1.55, "r²SCAN": 1.55, "PBEsol": 1.09, "LDA": 1.31, "HSE06": 2.46}}, "layered hexagonal (held flat)": {"r²SCAN+rVV10": {"a_A": 3.274, "c_A": 4.563, "c_over_a": 1.394, "mean_u": 0.5, "least_and_most_buckling_of_a_column_A": [0.0, 0.0], "volume_per_cation_site_A3": 21.18, "by_element": {"Ga": {"coordination": 3.7, "bond_A": 1.938, "bader_charge_e": 1.7}, "Si": {"coordination": 4.1, "bond_A": 1.817, "bader_charge_e": 3.13}, "Li": {"coordination": 4.1, "bond_A": 2.028, "bader_charge_e": 0.88}, "N": {"coordination": 3.6, "bond_A": 1.912, "bader_charge_e": -1.87}}}, "r²SCAN": {"a_A": 3.275, "c_A": 4.605}, "PBEsol": {"a_A": 3.283, "c_A": 4.571}, "LDA": {"a_A": 3.254, "c_A": 4.526}, "gap_eV": {"r²SCAN+rVV10": 1.44, "r²SCAN": 1.4, "PBEsol": 0.97, "LDA": 1.15, "HSE06": 2.26}, "last_filled_and_first_empty_levels'_shifts_from_the_wurtzite_phase_eV": {"HSE06": [-0.03, -0.23]}}, "rock salt": {"search": "PET-MAD relaxed 51 starts, of which 51 kept this phase, and r²SCAN+rVV10 refined 2.", "r²SCAN+rVV10": {"a_A": 4.172, "volume_per_cation_site_A3": 18.16, "by_element": {"Ga": {"coordination": 5.6, "bond_A": 2.081, "bader_charge_e": 1.75}, "Li": {"coordination": 5.9, "bond_A": 2.186, "bader_charge_e": 0.89}, "Si": {"coordination": 5.4, "bond_A": 1.903, "bader_charge_e": 3.11}, "N": {"coordination": 5.3, "bond_A": 2.044, "bader_charge_e": -1.91}}}, "r²SCAN": {"a_A": 4.183}, "PBEsol": {"a_A": 4.183}, "LDA": {"a_A": 4.144}, "gap_eV": {"r²SCAN+rVV10": 1.66, "r²SCAN": 1.68, "PBEsol": 1.11, "LDA": 1.15, "HSE06": 2.45}, "last_filled_and_first_empty_levels'_shifts_from_the_wurtzite_phase_eV": {"HSE06": [-0.83, -0.85]}}, "zinc blende": {"search": "PET-MAD relaxed 51 starts, of which 51 kept this phase, and r²SCAN+rVV10 refined 2.", "r²SCAN+rVV10": {"a_A": 4.433, "volume_per_cation_site_A3": 21.79, "by_element": {"Ga": {"coordination": 3.9, "bond_A": 1.935, "bader_charge_e": 1.65}, "Li": {"coordination": 3.8, "bond_A": 1.993, "bader_charge_e": 0.87}, "Si": {"coordination": 3.9, "bond_A": 1.765, "bader_charge_e": 3.14}, "N": {"coordination": 3.7, "bond_A": 1.895, "bader_charge_e": -1.83}}}, "r²SCAN": {"a_A": 4.443}, "PBEsol": {"a_A": 4.442}, "LDA": {"a_A": 4.402}, "gap_eV": {"r²SCAN+rVV10": 0.99, "r²SCAN": 0.99, "PBEsol": 0.57, "LDA": 0.76, "HSE06": 1.85}, "last_filled_and_first_empty_levels'_shifts_from_the_wurtzite_phase_eV": {"HSE06": [0.44, -0.18]}}}, "r²SCAN+rVV10_structure_of_the_wurtzite_phase": {"cell_A": [[9.408, 0.0, 0.0], [0.0, 10.863, 0.0], [0.0, 0.0, 10.21]], "fractional_positions": {"Ga": "0.9991 0.9997 0.0034; 0.1696 0.2511 0.9995; 0.0029 0.1678 0.2530; 0.1729 0.4204 0.2517; 0.0030 0.9978 0.5020; 0.1705 0.2477 0.5079; 0.0034 0.1673 0.7487; 0.1695 0.4146 0.7455; 0.0019 0.5041 0.0008; 0.9973 0.6712 0.2465; 0.1694 0.9123 0.2451; 0.0039 0.5041 0.4975; 0.1745 0.7445 0.5044; 0.0046 0.6714 0.7500; 0.1736 0.9144 0.7436; 0.3339 0.1663 0.2455; 0.4989 0.4251 0.2474; 0.4967 0.2488 0.5047; 0.3289 0.5060 0.9992; 0.4937 0.7464 0.0122; 0.4989 0.9079 0.2466; 0.4977 0.7439 0.5032; 0.4954 0.9175 0.7438; 0.8363 0.2540 0.0025; 0.6664 0.1719 0.2457; 0.6631 0.0005 0.4991; 0.8336 0.2494 0.4994; 0.6642 0.1691 0.7487; 0.8326 0.4180 0.7480; 0.6670 0.4988 0.0038; 0.8262 0.7504 0.0066; 0.8313 0.9126 0.2484; 0.6622 0.5030 0.4970; 0.8307 0.7476 0.5005; 0.6578 0.6675 0.7486; 0.8290 0.9162 0.7484", "Si": "0.1737 0.7498 0.0043; 0.3388 0.0034 0.0024; 0.4946 0.2456 0.9977; 0.3347 0.9975 0.4995; 0.4986 0.4089 0.7437; 0.3375 0.4992 0.5047; 0.6608 0.0040 0.0027; 0.8321 0.4184 0.2494", "Li": "0.3343 0.1650 0.7468; 0.3362 0.6649 0.2501; 0.3335 0.6674 0.7468; 0.6645 0.6665 0.2527", "N": "0.9998 0.0025 0.1906; 0.1671 0.2516 0.1904; 0.0023 0.1668 0.4405; 0.1823 0.4204 0.4454; 0.9995 0.9987 0.6929; 0.1641 0.2503 0.6906; 0.9998 0.1658 0.9408; 0.1656 0.4174 0.9357; 0.9888 0.4930 0.1943; 0.1590 0.7535 0.1719; 0.0032 0.6700 0.4352; 0.1822 0.9207 0.4369; 0.9987 0.5025 0.6865; 0.1627 0.7528 0.6872; 0.0123 0.6791 0.9441; 0.1855 0.9157 0.9455; 0.3332 0.0018 0.1736; 0.5000 0.2518 0.1713; 0.3351 0.1525 0.4378; 0.4869 0.4177 0.4391; 0.3334 0.9973 0.6678; 0.5066 0.2599 0.6907; 0.3445 0.1589 0.9534; 0.4978 0.3983 0.9252; 0.3343 0.4941 0.1813; 0.5011 0.7518 0.1903; 0.3341 0.6481 0.4523; 0.4872 0.9230 0.4380; 0.3490 0.4805 0.6777; 0.5021 0.7557 0.6901; 0.3205 0.6743 0.9440; 0.4996 0.9355 0.9446; 0.6672 0.0068 0.1744; 0.8373 0.2623 0.1940; 0.6636 0.1692 0.4337; 0.8343 0.4167 0.4249; 0.6649 0.0047 0.6880; 0.8326 0.2504 0.6890; 0.6548 0.1638 0.9488; 0.8348 0.4187 0.9367; 0.6794 0.4827 0.1900; 0.8343 0.7520 0.1878; 0.6663 0.6660 0.4467; 0.8321 0.9186 0.4385; 0.6525 0.4911 0.6936; 0.8315 0.7484 0.6939; 0.6617 0.6635 0.9387; 0.8137 0.9281 0.9428"}}, "run_times": ["one phase's search with PET-MAD, and its r²SCAN+rVV10 relaxations in our DFT code, 6 runs (96 atoms): 138 to 221 s each on 8 vCPUs (AMD EPYC 9755, Intel Xeon).", "one route's r²SCAN+rVV10 relaxations and elastic bands in our DFT code, with starts and steps from PET-MAD (96 atoms): 686 s on 8 vCPUs (AMD EPYC 9755).", "r²SCAN+rVV10 single points in our DFT code, with a search for lower electronic states and Bader charges (96 atoms): 867 s on 8 vCPUs (AMD EPYC 9755).", "the phases, bands and saddle relaxed again in r²SCAN, in our DFT code, with steps from PET-MAD (96 atoms): 1,286 s on 8 vCPUs (AMD EPYC 9755).", "r²SCAN single points in our DFT code, with a search for lower electronic states (96 atoms): 128 s on 8 vCPUs (AMD EPYC 9755).", "the phases, bands and saddle relaxed again in PBEsol, in our DFT code, with steps from PET-MAD (96 atoms): 601 s on 8 vCPUs (AMD EPYC 9755).", "PBEsol single points in our DFT code, with a search for lower electronic states (96 atoms): 251 s on 8 vCPUs (AMD EPYC 9755).", "the phases, bands and saddle relaxed again in LDA, in our DFT code, with steps from PET-MAD (96 atoms): 515 s on 8 vCPUs (AMD EPYC 9755).", "LDA single points in our DFT code, with a search for lower electronic states (96 atoms): 113 s on 8 vCPUs (AMD EPYC 9755).", "HSE06 single points in our DFT code, with a search for lower electronic states (96 atoms): 53 s on one H100."]}